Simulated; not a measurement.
{"material": "amorphous Si₇₉N₁₄H₇ at 2.344 g/cm³", "nominal_atomic_percent": {"H": 7.0, "N": 14.0, "Si": 79.0}, "how_its_cells_were_made": "Learned potentials (NEPs) cooled 6 melts of about 105 atoms (starting temperature 2900 to 3200 K) at 6.4 to 440 K/ps, at the stated density. Of several coolings of each, the amorphous one of lowest energy was annealed by the learned potential PET-MAD. The amorphous ones were 5 from NEP89 and 1 from the NEP fitted to PBEsol. VASP, in r²SCAN+rVV10 without spin, then relaxed each glass's atoms at 0 K. Springs hindered gas molecules from forming while it was hot. The density is an input. So fast a quench leaves far more dangling bonds than a real film has, and the composition may really crystallise or unmix.", "cell": "Number 6 of 6. One cell's values scatter about the glass's.", "atoms_in_the_cell": {"H": 7, "N": 15, "Si": 83}, "structure": {"method": "A learned potential's quench, last relaxed in r²SCAN+rVV10 by our DFT code.", "cubic_cell_side_angstrom": 12.176, "positions_angstrom": {"H": [[4.53, 8.14, 4.57], [8.8, 0.11, 6.43], [7.07, 8.96, 7.39], [6.34, 11.26, 8.07], [5.7, 11.03, 2.3], [11.25, 8.46, 2.75], [5.81, 8.83, 3.19]], "N": [[1.49, 2.63, 12.04], [11.52, 1.88, 7.63], [5.43, 0.35, 10.41], [5.72, 2.91, 9.18], [3.14, 2.17, 9.76], [2.96, 3.0, 7.08], [10.6, 3.55, 9.93], [11.23, 4.73, 7.45], [4.39, 0.7, 7.83], [1.54, 0.33, 7.24], [3.08, 0.63, 5.35], [0.73, 0.65, 9.97], [3.61, 4.87, 9.24], [12.12, 7.41, 7.83], [1.04, 3.41, 9.24]], "Si": [[8.97, 7.18, 9.15], [3.81, 9.34, 7.54], [1.67, 11.79, 5.62], [4.49, 7.62, 5.97], [4.63, 8.32, 0.5], [9.99, 6.61, 4.67], [5.04, 11.33, 7.34], [7.37, 9.95, 10.06], [0.82, 5.99, 11.36], [1.89, 9.49, 6.06], [9.16, 6.29, 11.33], [3.72, 8.19, 10.54], [2.86, 5.6, 2.03], [7.62, 9.4, 6.06], [0.18, 0.47, 8.3], [6.68, 6.44, 8.65], [1.23, 11.25, 10.7], [0.32, 9.13, 7.82], [2.7, 3.5, 8.71], [7.34, 2.48, 6.26], [3.01, 1.26, 6.95], [1.43, 7.83, 4.5], [2.74, 11.56, 0.35], [10.82, 10.71, 8.2], [10.98, 6.22, 8.36], [6.73, 1.08, 0.93], [9.69, 9.47, 9.9], [0.34, 3.64, 4.53], [2.58, 6.27, 5.93], [5.66, 4.67, 12.03], [11.02, 5.22, 10.45], [9.36, 2.27, 2.97], [8.35, 4.16, 2.07], [5.64, 8.51, 9.16], [6.76, 7.72, 2.84], [9.42, 2.95, 5.23], [5.31, 4.57, 9.69], [7.77, 0.54, 2.91], [10.86, 4.76, 5.74], [3.33, 2.3, 2.48], [6.42, 0.86, 4.78], [6.19, 4.35, 3.03], [3.57, 4.12, 5.85], [11.58, 1.25, 2.13], [4.66, 1.5, 9.38], [11.78, 3.87, 2.29], [8.2, 8.98, 1.53], [11.98, 0.18, 4.3], [9.1, 10.85, 2.55], [7.13, 0.11, 9.89], [2.17, 9.57, 9.3], [2.55, 4.06, 3.82], [7.98, 4.39, 11.92], [5.32, 2.9, 1.38], [7.33, 2.28, 8.7], [11.38, 1.88, 5.84], [6.46, 9.72, 0.02], [0.04, 7.94, 0.46], [4.61, 10.77, 3.3], [7.83, 7.37, 4.91], [5.24, 6.23, 1.63], [2.65, 6.25, 9.81], [9.38, 10.9, 6.37], [10.32, 11.8, 0.75], [11.35, 8.41, 4.25], [4.17, 0.78, 4.01], [1.33, 4.24, 0.65], [3.17, 9.65, 1.78], [5.18, 11.85, 12.01], [10.51, 10.58, 4.4], [1.53, 2.14, 10.39], [9.02, 2.9, 10.38], [5.91, 4.18, 5.42], [11.49, 10.06, 11.6], [1.76, 7.78, 2.16], [1.67, 7.05, 7.87], [1.68, 1.39, 1.14], [6.37, 6.27, 6.32], [5.93, 10.8, 5.26], [9.97, 7.43, 0.98], [10.08, 5.63, 2.51], [8.63, 0.88, 11.62], [11.62, 3.38, 8.51]]}}, "density": {"method": "It's an input.", "g_per_cm3": 2.34}, "pressure": {"method": "The static pressure at that density, in r²SCAN+rVV10 by our DFT code.", "known_error": "It was within 1.5 GPa of VASP's in 19 films. It depends on the quench, and isn't a prediction of a deposited film's stress.", "gpa": -1.2}, "thermal_conductivity": {"method": "Calculated by the harmonic theory of Allen and Feldman, in r²SCAN+rVV10 without spin, by our plane-wave PAW DFT code. That relaxed the cell's atoms again at its volume, to 0.003 eV/Å, and found its force constants by perturbation theory, at 500 eV and the k-point (¼, ¼, ¼). They were interpolated to 4×4×4 wavevectors. The long-ranged forces of the Born charges are left out in this cell, where the filled and empty levels at that k-point, which may be a defect's, lie within 0.5 eV, and the levels there are smeared by 0.05 eV. A mode's diffusivity sums its couplings to the others by the heat flux, and we gave that sum's delta function a Gaussian's standard deviation of 1.2 meV, which is four spacings of the lower half of the modes. The modes have Bose–Einstein statistics, and the structure is frozen at every temperature. Anharmonicity, the long free paths of sound waves, any electrons' heat and a film's interfaces are left out.", "known_error": "It failed its check, and can read far too low. For 17 films of silicon nitride, silicon and carbon at room temperature, it gave a median 0.7 of the measured value, and 0.4 to 1.0 for eight in ten. It told them apart no better than one constant does. Hydrogenated silicon came out at a third of the measured value, and a bulk diamond-like carbon at under a tenth. Three carbon films read 0.8 to 1.5 at room temperature, and 0.4 to 0.9 at 100 K.", "cautions": ["Some of these results are doubtful; see the notes after them."], "at_300_k_w_per_m_k": 0.778, "along_x_y_and_z_at_300_k_w_per_m_k": [0.78, 0.792, 0.762], "by_temperature_w_per_m_k": {"100 K": 0.44, "150 K": 0.596, "200 K": 0.688, "250 K": 0.743, "300 K": 0.778, "400 K": 0.817, "500 K": 0.837, "600 K": 0.848}, "notes_on_the_results": {"cautions": ["In this cell, halving or doubling the Gaussian changes the value at 100 K by 14%."]}}, "run_times": ["r²SCAN+rVV10 relaxation, perturbation theory and Allen–Feldman sums in our DFT code (105 atoms): 729 s on 16 vCPUs (AMD EPYC)."]}